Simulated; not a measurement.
{"formula": "YGeF7", "space_group": "P2_1/c", "property": "band gap under pressure", "method": {"name": "r²SCAN, from cells of slightly less and more volume with the shape and atoms relaxed, at 0 K", "program": "dft", "known_error": "In our tests of r²SCAN on nine mostly stiff crystals without moments, the gap's dE/d ln V was on average 1.0 eV from the measured one and its dE/dP 7 meV per GPa, though a soft crystal's error per GPa can be many times that."}, "notes": ["The remaining notes are on the crystal's structure and ground state.", "The gap of a halide in r²SCAN is typically 25 to 35% too narrow, by our tests."], "caution": "The crystal's structure or ground state is in some doubt; see the notes after the results.", "structure": {"cell": {"a": 8.625, "b": 5.324, "c": 11.562, "beta": 118.06}, "sites": [["Y", "4e", 0.189, 0.2391, 0.2636], ["Ge", "4e", 0.2746, 0.7423, 0.0428], ["F", "4e", 0.0352, 0.606, 0.7258], ["F", "4e", 0.0394, 0.7383, 0.9526], ["F", "4e", 0.2612, 0.5531, 0.1678], ["F", "4e", 0.2724, 0.0182, 0.1315], ["F", "4e", 0.2827, 0.042, 0.4604], ["F", "4e", 0.2923, 0.5665, 0.4217], ["F", "4e", 0.4904, 0.2301, 0.3635]], "relaxed_in": "r²SCAN", "starting_structure": "a guess, made by putting other elements into another crystal's structure, and relaxing or resizing it with learned potentials"}, "values": {"gap_slope_with_pressure_meV_per_GPa": 75.3, "gap_slope_with_log_volume_eV": -4.72, "least_direct_gap_slope_with_log_volume_eV": -4.72, "hydrostatic_bulk_modulus_GPa": 62.7}, "ground_state": {"method": "r²SCAN", "program": "dft", "energy_above_hull_meV_per_atom": 0, "band_gap_eV": 7.24, "magnetic_order": "none"}, "notes_on_the_results": {"notes": ["With 2% less and more volume (steps of 0.02 in ln V), and the shape and atoms relaxed, the pressure changes by +1.30 and −1.21 GPa, which is a bulk modulus of 62.7 GPa. Each 1% of volume changes a by 0.24%, b by 0.54% and c by 0.18%, and the angles too.", "The r²SCAN gap changes by +92 meV when squeezed and by −96 meV when stretched, so dE/d ln V is −4.72 eV and dE/dP is 75.3 meV per GPa.", "The gap stays direct, so the least direct gap has nearly the same slope.", "The remaining notes are on the crystal's structure and ground state.", "Learned potentials relaxed some other structures of this formula and put them higher, and DFT didn't calculate them, so one may still be lower."]}, "run_times": {"this_property": ["r²SCAN relaxation in a fixed cell, 7 runs (36 atoms, 96 k-points): from 19 s (3 steps) to 83 s (4 steps) on 16 vCPUs, summing to 6.0 min.", "r²SCAN single point with band energies, 3 runs (36 atoms, 24 k-points): from 14 s (bands at 32 k-points) to 23 s (bands at 35 k-points) on 16 vCPUs (Intel Xeon), summing to 52 s.", "Together these used 1.8 vCPU-hours."]}}